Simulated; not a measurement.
{"formula": "CoGaO3", "space_group": "R-3", "property": "electric field gradients and quadrupole couplings", "method": {"name": "r²SCAN+U (U = 2.3 eV on Co)", "program": "dft", "known_error": "In our tests on 74 crystals, none a known magnet or with a U, 83 quadrupole couplings lay typically 10% from the measured ones, but small ones can be far off, and in four salts with nearly degenerate d orbitals Fe's Mössbauer splittings were mostly 1.6 to 3 times too large."}, "notes": ["The gradients are for atoms at rest. Vzz is the tensor's principal value of largest size. A coupling is the size of eQVzz/h, for the isotope's tabulated quadrupole moment Q (Stone, IAEA, INDC(NDS)-0833, 2021).", "The remaining notes are on the crystal's structure and ground state.", "In a compound of low-spin Fe, Co or Ni without moments, the gap in r²SCAN+U can be too wide as well as too narrow."], "values": {"sites": {"Co": {"Vzz_1e21_V_per_m2": 0.3, "asymmetry": 0.0, "isotope": "59Co", "quadrupole_coupling_size_MHz": 3.0, "highest_NQR_line_MHz": 0.643}, "Ga": {"Vzz_1e21_V_per_m2": 3.52, "asymmetry": 0.0, "Vzz_axis": "along c", "isotope": "69Ga", "quadrupole_coupling_size_MHz": 14.6, "highest_NQR_line_MHz": 7.28}, "O": {"Vzz_1e21_V_per_m2": -6.37, "asymmetry": 0.31, "isotope": "17O", "quadrupole_coupling_size_MHz": 3.94, "highest_NQR_line_MHz": 1.16}}}, "structure": {"cell": {"a": 4.884, "c": 13.201}, "sites": [["Co", "6c", 0, 0, 0.1569], ["Ga", "6c", 0, 0, 0.3605], ["O", "18f", 0.0096, 0.3073, 0.7518]], "relaxed_in": "r²SCAN+U (U = 2.3 eV on Co)", "starting_structure": "a calculated one from the Alexandria database"}, "ground_state": {"method": "r²SCAN+U", "program": "dft", "energy_above_hull_meV_per_atom": 48, "magnetic_order": "none"}, "notes_on_the_results": {"notes": ["By Löwdin's projections, Ga's p orbital along the axis of Vzz holds 0.44 electrons, and the two across it 0.43 each on average. These counts move charge from anions to cations, so they compare only between sites with like neighbours, and to about 0.03 electron. In our tests an imbalance of under 0.2 electron followed the gradient poorly."]}, "run_times": {"this_property": ["r²SCAN+U single point with electric field gradients (10 atoms, 432 k-points): 20 s on 4 vCPUs (Intel Xeon).", "r²SCAN+U single point (10 atoms, 432 k-points): 21 s on 4 vCPUs (Intel Xeon).", "Together these used 2.7 vCPU-minutes."]}}